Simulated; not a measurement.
{"formula": "NaAg2I3", "space_group": "Cc", "property": "Bader charges", "method": {"name": "r²SCAN+rVV10, with Bader's analysis of the density", "program": "our DFT code", "known_error": "In our tests on over 100 crystals, our DFT code's and VASP's mean charges of an element differed by 0.01 e in the median, and by about 0.3 e at most, in perchlorates, where our DFT code's match a calculation with all the electrons."}, "notes": ["Sites are numbered by element in the order of the structure's list, and are given only where an element's atoms differ by 0.05 e or more.", "A Bader charge is not an oxidation state: in a salt it's usually smaller, and in an alloy it also counts how the atoms share the space.", "Our own script averages the atoms' charges, and gives any maximum of the density on a bond between two like atoms of a non-metal or metalloid to those atoms.", "The values leave out spin–orbit coupling.", "The remaining notes are on the crystal's structure and ground state.", "r²SCAN+rVV10 puts Cu's and Ag's filled d levels too high, so such a compound's gap is typically 1 to 2 eV too narrow, and can close.", "With spin–orbit coupling a gap in r²SCAN+rVV10 is usually too narrow, so it needn't be nearer the real one than the gap without."], "caution": "The crystal's structure or ground state is in some doubt; see the notes after the results.", "values": {"mean_charges_e": {"Na": 0.85, "Ag": 0.34, "I": -0.51}, "charges_of_unlike_sites_e": {"I1": -0.47, "I2": -0.59, "I3": -0.47}, "mean_basin_volumes_Å3": {"Na": 11.1, "Ag": 25.8, "I": 52.2}}, "structure": {"cell": {"a": 8.137, "b": 14.326, "c": 8.089, "beta": 108.9}, "sites": [["Na", "4a", 0, 0.0898, 0], ["Ag", "4a", 0.002, 0.254, 0.4937], ["Ag", "4a", 0.0053, 0.4199, 0.9949], ["I", "4a", 0.3688, 0.2359, 0.624], ["I", "4a", 0.3715, 0.4089, 0.1065], ["I", "4a", 0.3932, 0.0827, 0.1251]], "relaxed_in": "r²SCAN+rVV10", "starting_structure": "a calculated one from the Alexandria database"}, "ground_state": {"method": "r²SCAN+rVV10", "program": "our DFT code", "energy_above_hull_meV_per_atom": 63, "magnetic_order": "none"}, "notes_on_the_results": {"notes": ["The remaining notes are on the crystal's structure and ground state.", "Learned potentials relaxed some other structures of this formula and put them higher, and DFT didn't calculate them, so one may still be lower."]}, "run_times": {"this_property": ["Our DFT code, r²SCAN+rVV10 single point with Bader charges (12 atoms, 96 k-points): 32 s on 16 vCPUs (Intel Xeon)."]}}